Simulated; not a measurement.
{"formula": "Y3PtAl3Sn2", "space_group": "P-62m", "property": "Bader charges", "method": {"name": "r²SCAN, with Bader's analysis of the density", "program": "our DFT code", "known_error": "In our tests on over 100 crystals, our DFT code's and VASP's mean charges of an element differed by 0.01 e in the median, and by about 0.3 e at most, in perchlorates, where our DFT code's match a calculation with all the electrons."}, "notes": ["A Bader charge is not an oxidation state: in a salt it's usually smaller, and in an alloy it also counts how the atoms share the space.", "Our own script averages the atoms' charges, and gives any maximum of the density on a bond between two like atoms of a non-metal or metalloid to those atoms.", "Electrons between the atoms, as in an electride, count as an atom's unless the density has a maximum there.", "The values leave out spin–orbit coupling."], "values": {"mean_charges_e": {"Y": 1.58, "Pt": -3.66, "Al": 0.99, "Sn": -2.03}, "mean_basin_volumes_Å3": {"Y": 16.5, "Pt": 36.3, "Al": 13.5, "Sn": 35.5}}, "structure": {"cell": {"a": 7.249, "c": 4.333}, "sites": [["Y", "3f", 0.3995, 0, 0], ["Pt", "1a", 0, 0, 0], ["Al", "3g", 0.7791, 0, 0.5], ["Sn", "2d", "1/3", "2/3", 0.5]], "relaxed_in": "r²SCAN", "starting_structure": "a calculated one from the Alexandria database"}, "ground_state": {"method": "r²SCAN", "program": "our DFT code", "energy_above_hull_meV_per_atom": 48, "magnetic_order": "none"}, "run_times": {"this_property": ["Our DFT code, r²SCAN single point with Bader charges (9 atoms, 588 k-points): 32 s on 4 vCPUs (AMD EPYC)."]}}